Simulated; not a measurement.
{"defect": "Si in place of Hf", "place": "2.0 Å from the electrode's outer plane at interface 1", "stack": "orthorhombic Hf₀.₅Zr₀.₅O₂ between TiN(111) electrodes with 5.6 more O per nm²", "series": ["Si in place of the oxide's cation, in a stack of orthorhombic Hf₀.₅Zr₀.₅O₂ between TiN(111) electrodes with 5.6 more O per nm², by its depth", "Impurities in place of the oxide's cation at interface 1, in a stack of orthorhombic Hf₀.₅Zr₀.₅O₂ between TiN(111) electrodes with 5.6 more O per nm², by the element", "Si in place of the oxide's cation at the interface, for orthorhombic Hf₀.₅Zr₀.₅O₂ between electrodes, by the electrode"], "model": "The clean cell has 374 atoms and an area of 160 Å², with sides of 15.2 and 10.5 Å. It repeats the electrode and the oxide with no vacuum, so it's a shorted capacitor with two interfaces, whose outer planes of metal are 18.1 Å apart. The electrode is 7 atomic planes of rock-salt TiN(111), ending in Ti. It's strained by +1.6% and +1.3% in the plane, to fit the oxide, which has r²SCAN's lattice. The oxide has 9 O atoms beyond its formula for each interface. Its interior is polarised across the layers, from interface 2 towards interface 1, and its planes of Hf and Zr alternate. From interface 1 to 2, its planes of 12 cations have 20, 24, 25, 24, 24, 24 and 21 O atoms before, between and after them. The oxide's first layer at interface 1 is polarised the other way, which makes a head-to-head wall about 5 Å in, with an extra O atom. The learned potential PET-MAD annealed its faces from 2200 K, with springs that kept the electrode whole and the layers from mixing. r²SCAN took the lowest of 3 such stacks, tried 14 local disturbances on it (none of the last round lowered it by over 0.06 eV), and relaxed its atoms and period. It is one model, and a real interface has many structures. The Zr atoms at the head-to-head wall can trap electrons, which then count in the charge state of a defect beside them.", "method": "Plane-wave PAW DFT, with waves that fade out about a cutoff of 510 eV and end at 561, a shifted 2×2×1 k-mesh and 0.2 eV of Gaussian smearing, extrapolated to none. The meta-GGA r²SCAN relaxed all the atoms. The screened hybrid HSE06, the meta-GGA LAK and the GGA PBEsol are single points on its structures. Each functional's last run had a search for lower electronic states, and a free spin unless a note says otherwise. A hybrid gives the oxide the widest gap of these, and is the least suited to the metal. The learned potential PET-MAD relaxed 17 starts at this site. r²SCAN relaxed 4 of the resulting forms. Before r²SCAN's lowest form was chosen, another learned potential relaxed 64 distortions of the best so far, and r²SCAN relaxed 3 of the new forms that it gave. The lattice is the clean stack's. Every formation energy includes r²SCAN's step to a 4×4×1 mesh, which is −0.02 eV. The oxide's band edges are its bulk's in the same functional, lined up by the potential at its inner atoms. The cell is neutral, so any charge on the defect comes from the electrodes, whose Fermi level sets it. Every value is for this cell's 6.3 × 10¹³ defects per cm², with no correction to a lone defect. Inside the oxide that density favours smaller charges, lowers a positive defect's levels and raises a negative one's. No value has vibrations or temperature.", "known_errors": "Against 10 measured barriers for electrons, in stacks with stoichiometric interfaces, HSE06 was 1.34 eV off on average (42% of their size), mostly too low. That failed our check, as it did no better between like cases than predicting no change. Against 8 measured barriers for electrons, in stacks with oxidised interfaces, HSE06 was 0.80 eV off on average (25% of their size), mostly too low. That failed our check, as it did no better between like cases than predicting no change. A defect's shift of the barrier had the measured sign in 9 of 9 cases in HSE06, as a median over sites, though 7 of those medians were under 0.1 eV. No formation energy or size of a shift was checked. Where this model's barriers differ from a real gate's, a defect inside the oxide can take another charge there, and its energy differs by about its charge times that. In r²SCAN, doubling the cell's area (at one k-point) lowered the formation energies of charged defects inside the oxide by 0.07 to 0.21 eV in HfO₂ (four cases, averaging 3.5% of their mean size) and by 0.4 to 0.5 eV in SiO₂ (three, 23%). It moved two in amorphous Al₂O₃ by −0.1 and +0.7 eV, the second of which had rebuilt the small cell's glass, and two at an interface by up to 0.06 eV. A harder search, from other random starts, agreed within 0.02 eV in 22 of 23 sampled cases, and lowered one O vacancy in a glass by 1.4 eV (23%). Both used only PET-MAD. Further starts from another learned potential lowered 5 of 50 cases by over 0.1 eV, by a median of 0.4 eV (19%) and up to 4.8, and the method says whether this case had those. No search annealed, so a lower form can still be missed, above all in a glass.", "notes": ["The barrier's shift is this form's, and not the defect's in general. In r²SCAN another form is 0.09 eV higher, and at this cell's density shifts it by +0.02 eV instead of +0.22.", "In LAK, r²SCAN and PBEsol the oxide's inner atoms hold a little charge at the Fermi level, in the tails of the electrode's states or in states of their own.", "The clean oxide has filled states of its own in its gap, 1.1 eV under the Fermi level in r²SCAN.", "With a free spin HSE06 makes a false magnet of this electrode (0.19 μB on its average atom), so its values here have no spin."], "conventions": "A formation energy exchanges atoms with Si and hcp Hf. A solid element has its r²SCAN structure and no spin, and a hybrid's energy for a metal is a doubtful zero. Edges and peaks count from the Fermi level, and the near atoms' places from the defect, with z rising through the oxide from interface 1 to 2. The barrier runs from the Fermi level to the oxide's conduction edge. The bands' shift fades towards a far electrode because the two are shorted. The barrier's shift follows that of the bands back to the nearer interface, and a positive one raises the electrode's effective work function. A peak is one in the density of Kohn–Sham states on the oxide's atoms near the defect, between −5 and +2.8 eV, and isn't a charge transition level. An orbital of both spins that lay wholly on those atoms would count as two states.", "the_site_in_the_clean_stack_in_r²SCAN": [{"atom": "Hf163", "bonds_angstrom": ["O 2.05", "O 2.07", "O 2.10", "O 2.13", "O 2.16", "O 2.34", "O 2.82"], "bader_charge": 2.53}], "electron_barrier_of_the_clean_interface_eV": {"HSE06": 0.32, "LAK": 0.12, "r²SCAN": 0.15, "PBEsol": 0.09}, "agreement_of_the_functionals": {"formation_energy": "the same sign in all, with a spread of 0.42 eV, or 15% of its mean size", "shift_of_the_barrier": "the same sign in all, with a spread of 0.09 eV, or 40% of its mean size"}, "relaxed_structure": {"r²SCAN": {"bonds_angstrom": {"Si375": {"O365": 1.66, "O167": 1.78, "Ti136": 2.5, "Ti139": 2.55}}, "new_bonds_between_host_atoms_angstrom": {"Hf161–O365": 2.05, "Hf164–O358": 2.49}, "broken_bonds_angstrom": {"Ti135–O149": 2.89, "Ti136–O365": 3.43, "Ti139–O365": 3.06}, "largest_move_of_a_host_atom_angstrom": {"within 5 Å": 1.57, "beyond": 0.29}, "near_atoms_angstrom": {"Si375": [0.0, 0.0, 0.0], "O365": [-1.22, -1.13, -0.04], "O167": [0.74, -0.23, 1.6], "Ti136": [-0.35, 1.64, -1.85], "Ti139": [1.1, -1.04, -2.05], "Hf153": [2.23, -1.66, 0.52], "Ti135": [-1.92, -0.93, -1.99], "O186": [-1.92, -0.47, 2.24], "O141": [3.02, 0.05, -0.5], "O362": [1.28, 2.71, -0.79], "O358": [1.05, -3.01, -0.72], "O165": [1.01, 2.5, 1.89], "N119": [1.11, 0.76, -3.08], "O150": [-2.03, 2.58, -0.77], "Zr197": [-0.3, -1.52, 3.01], "O166": [0.88, -2.83, 1.78], "Hf161": [-2.92, -1.86, 0.83]}}}, "other_minima_without_the_electronic_search": {"r²SCAN": [{"eV_higher": 0.04, "bonded_to": "three O"}, {"eV_higher": 0.09, "bonded_to": "three O and one Ti"}, {"eV_higher": 0.77, "bonded_to": "four O"}, {"eV_higher": 1.43, "bonded_to": "five O"}]}, "electrons": {"HSE06": {"oxide_edges_nearest_the_defect_in_the_clean_stack_eV": {"valence": -5.24, "conduction": 0.33}, "those_edges_as_the_layer_of_defects_shifts_them_eV": {"valence": -4.96, "conduction": 0.6}, "peaks_that_it_adds_in_that_gap": [{"eV": -4.37, "state": "filled", "states_on_the_near_atoms": 1.1, "mostly_on": ["Si375", "O365"]}, {"eV": -1.62, "state": "filled", "states_on_the_near_atoms": 0.8, "mostly_on": ["Si375", "Hf153", "O365"]}, {"eV": -0.79, "state": "filled", "states_on_the_near_atoms": 0.4, "mostly_on": ["Si375", "Hf153", "O141"]}], "bader_electrons_gained_by_the_electrode": -0.65, "bader_charges": {"Si375": 0.81, "O365": -1.56, "O167": -1.53, "Ti136": 1.67, "Ti139": 1.51}, "their_changes_from_the_clean_stack": {"O365": -0.15, "O167": -0.11, "Ti136": -0.14, "Ti139": -0.26}, "shift_of_the_oxide's_bands_eV_by_distance_from_that_interface": {"4 Å": 0.25, "7 Å": 0.2, "9 Å": 0.13, "12 Å": 0.1, "15 Å": 0.04}}, "LAK": {"oxide_edges_nearest_the_defect_in_the_clean_stack_eV": {"valence": -4.46, "conduction": 0.12}, "those_edges_as_the_layer_of_defects_shifts_them_eV": {"valence": -4.21, "conduction": 0.37}, "peaks_that_it_adds_in_that_gap": [{"eV": -3.95, "state": "filled", "states_on_the_near_atoms": 1.5, "mostly_on": ["Si375", "O365", "O186"]}, {"eV": -1.35, "state": "filled", "states_on_the_near_atoms": 0.6, "mostly_on": ["Si375", "Hf153", "O365"]}, {"eV": -0.57, "state": "filled", "states_on_the_near_atoms": 0.4, "mostly_on": ["Si375", "Hf153", "O141"]}], "bader_electrons_gained_by_the_electrode": -0.7, "bader_charges": {"Si375": 0.72, "O365": -1.55, "O167": -1.53, "Ti136": 1.71, "Ti139": 1.56}, "their_changes_from_the_clean_stack": {"O365": -0.15, "O167": -0.11, "Ti136": -0.11, "Ti139": -0.24}, "spin_on_the_near_atoms_muB": 0.23, "shift_of_the_oxide's_bands_eV_by_distance_from_that_interface": {"4 Å": 0.24, "7 Å": 0.17, "9 Å": 0.11, "12 Å": 0.08, "15 Å": 0.04}}, "r²SCAN": {"oxide_edges_nearest_the_defect_in_the_clean_stack_eV": {"valence": -4.3, "conduction": 0.15}, "those_edges_as_the_layer_of_defects_shifts_them_eV": {"valence": -4.07, "conduction": 0.39}, "peaks_that_it_adds_in_that_gap": [{"eV": -3.74, "state": "filled", "states_on_the_near_atoms": 1.3, "mostly_on": ["Si375", "O365"]}, {"eV": -1.23, "state": "filled", "states_on_the_near_atoms": 0.5, "mostly_on": ["Si375", "Hf153", "O365"]}], "bader_electrons_gained_by_the_electrode": -0.59, "bader_charges": {"Si375": 0.82, "O365": -1.54, "O167": -1.51, "Ti136": 1.65, "Ti139": 1.49}, "their_changes_from_the_clean_stack": {"O365": -0.15, "O167": -0.11, "Ti136": -0.12, "Ti139": -0.25}, "spin_on_the_near_atoms_muB": 0.0, "shift_of_the_oxide's_bands_eV_by_distance_from_that_interface": {"4 Å": 0.22, "7 Å": 0.17, "9 Å": 0.11, "12 Å": 0.08, "15 Å": 0.04}}, "PBEsol": {"oxide_edges_nearest_the_defect_in_the_clean_stack_eV": {"valence": -3.78, "conduction": 0.1}, "those_edges_as_the_layer_of_defects_shifts_them_eV": {"valence": -3.58, "conduction": 0.3}, "peaks_that_it_adds_in_that_gap": [{"eV": -3.46, "state": "filled", "states_on_the_near_atoms": 1.7, "mostly_on": ["Si375", "O365", "O186"]}, {"eV": -1.08, "state": "filled", "states_on_the_near_atoms": 0.6, "mostly_on": ["Si375", "Hf153", "O365"]}], "bader_electrons_gained_by_the_electrode": -0.48, "bader_charges": {"Si375": 0.88, "O365": -1.49, "O167": -1.46, "Ti136": 1.55, "Ti139": 1.4}, "their_changes_from_the_clean_stack": {"O365": -0.17, "O167": -0.12, "Ti136": -0.13, "Ti139": -0.26}, "spin_on_the_near_atoms_muB": 0.0, "shift_of_the_oxide's_bands_eV_by_distance_from_that_interface": {"4 Å": 0.19, "7 Å": 0.13, "9 Å": 0.09, "12 Å": 0.06, "15 Å": 0.03}}}, "run_times": ["search of the defect's forms with the learned potential PET-MAD (374 atoms): 385 s on 16 vCPUs (AMD EPYC).", "relaxation with r²SCAN, 9 runs (374 atoms): 123 to 1,666 s each on 32 vCPUs (AMD EPYC, Intel Xeon).", "single point with r²SCAN, 4 runs (374 atoms): 703 to 1,839 s each on 32 vCPUs (AMD EPYC, Intel Xeon).", "relaxations with a learned potential, and not DFT (374 atoms): 15 s on one shared H100.", "single point with HSE06, 3 runs (374 atoms): 128 to 2,319 s each on one H200.", "single point with LAK, 2 runs (374 atoms): 1,137 to 1,780 s each on 32 vCPUs (AMD EPYC, Intel Xeon).", "single point with PBEsol, 2 runs (374 atoms): 508 to 924 s each on 32 vCPUs (AMD EPYC, Intel Xeon)."]}